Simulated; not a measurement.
{"fragment": "Nb", "formula": "Nb", "covered_by": "Si*, 24 in the cell, or 15.6 a nm²", "face": "NbSi₂(10-12)", "about": "Part of a network of reactions for the thermal atomic layer deposition of NbSi2 on itself. The slab was cut from the crystal at rev-vdW-DF2's lattice (a = 4.810, c = 6.607 Å), and is 7.6 Å thick, with its lowest 52% of atoms held and Si outermost. In rev-vdW-DF2 it had the lowest surface energy, by only 1 to 3%, of 24 endings of 6 low-index faces that aren't polar, each in its smallest cell, at chemical potentials midway between those of the film's equilibria with its two neighbouring solids. In rev-vdW-DF2's tests of this slab with Cl, CO and an adatom, a finer k-mesh than the energies' moved an energy of adsorption by up to 0.006 eV (0.5%), a wider cell (where the site was the same) by 0.01 eV (1.0%), and more held layers by 0.03 eV (2.5%), where the percentages are of those energies' mean size.", "method": "Plane-wave PAW DFT in our DFT code. rev-vdW-DF2 made the structures and vibrations, from starts that learned potentials proposed, and r²SCAN+rVV10, optB88-vdW and RPBE are single points on those structures. optB88-vdW is close kin to rev-vdW-DF2, so their agreement shows little. RPBE has no dispersion, so it binds large fragments too weakly, to the slab and to each other. A star marks what is adsorbed. Energies are electronic, with no zero-point energy unless they say so. PET-MAD ran with D3 dispersion. The slab is Nb27Si60, with its lowest 45 atoms held, in a cell of 1.53 nm² by 25 Å, with a dipole correction. Its k-mesh is 2×2 shifted for structures and 3×3 shifted for energies, which are extrapolated from a Gaussian smearing of 0.2 eV. Each energy had a search for lower electronic states. rev-vdW-DF2's also tested for a magnet, and the other methods have spin only where it found one. In a bond or a structure the slab's atoms are marked (s) and the layer's (l), and z is from the slab's highest atom under the layer alone. Atoms count as bonded within 1.22 times the sum of their covalent radii plus 0.1 Å, and hollows of different stacking aren't told apart. Wavenumbers are with the slab held still, so by the reduced mass the stretch of a bond to one of its atoms is too low, by up to about half where that atom is much the lighter. The layer is held still too, so the stretch of a heavy atom's bond to one of its light atoms can be several times too low. The layer serves as the surface. Its atoms stay near their places in the lowest arrangement found in which all touch the slab, and none of the slab's moves by over about 1.8 Å. Each energy is taken against that layer alone. Whatever the equation names is added to the whole layer. Whether such a layer would form, or last at a process's temperature, isn't tested here.", "the_layer_alone_in_rev-vdW-DF2": {"copies_by_their_bonds": {"Si to 1 Nb and 1 Si": 9, "Si to 1 Si": 5, "Si to 1 Nb and 3 Si": 3, "Si to 2 Nb and 1 Si": 2, "Si to 2 Nb and 2 Si": 2, "Si to 2 Nb and 4 Si": 1, "Si to 1 Nb and 2 Si": 1, "Si to 2 Si": 1}, "contacts_of_bonding_length_between_copies": {"Si–Si": 39}, "it_rebuilds_the_face": "It moves atoms of the slab by up to about 0.9 Å."}, "known_errors": ["Against 9 binding energies of H, O and small molecules on Ru, Rh and Ir, derived from measurements, the mean absolute error was 0.33 eV (29% of the mean size) in rev-vdW-DF2, 0.49 (43%) in r²SCAN+rVV10, 0.33 (29%) in optB88-vdW and 0.29 (25%) in RPBE. In rev-vdW-DF2, all of them were too strong. RPBE's error is mostly that of NH₃ and two alkanes, which it binds too weakly or not at all. In rev-vdW-DF2, 7 differences between them of over 0.2 eV (0.61 on average) were 25% off, and 100% had the right sign. So rev-vdW-DF2 missed our pass mark (0.2 eV and 25%, with differences under 50% off and 85% right in sign). Trends between faces are barely tested. No measured case had a halogen, a precursor or a large ligand, or was on Mo or a compound.", "That check is of clean faces. Among spectators only two values were checked, water's binding among O on Ru and CO's barrier to burning among O on Rh (with 0.44 of a layer, against the measured 0.5), and the mean absolute error was 0.18 eV (20% of the mean size) in rev-vdW-DF2, 0.33 (37%) in r²SCAN+rVV10, 0.18 (21%) in optB88-vdW and 0.27 (30%) in RPBE. These are too few for a pass.", "A lower arrangement may exist. A fragment that is no step's reactant has seldom had such a start.", "Of 161 random states and tops on covered faces, a search twice as long from another seed found one lower by over 0.1 eV for 29 (18%), by 1.12 eV at most, and only a higher one for 25. It found one for 1 of the 2 that had none.", "In 14 random cases with no spin in the narrower cells, VASP's r²SCAN+rVV10 gave the saddles' heights over their two ends within 0.008 eV of this program's on average (1.0% of their mean size), and 0.04 eV at worst."], "search": "The learned potential PET-MAD relaxed 32 starts. Another learned potential relaxed the lowest again, with more starts. DFT relaxed 4 of the proposed structures.", "reaction": "Nb(solid) → Nb*", "its_energy_eV": {"covered": {"rev-vdW-DF2": -0.99, "r²SCAN+rVV10": -1.28, "optB88-vdW": -1.05, "RPBE": -1.0, "range": "0.29 eV, 27% of their mean size (0.29 eV without RPBE)", "signs": "agree"}, "clean": {"rev-vdW-DF2": 0.3, "r²SCAN+rVV10": -0.05, "optB88-vdW": 0.34, "RPBE": 0.16}}, "rise_from_the_clean_face_eV": {"rev-vdW-DF2": -1.29, "r²SCAN+rVV10": -1.23, "optB88-vdW": -1.39, "RPBE": -1.15, "range": "0.24 eV, 19% of their mean size (0.16 eV without RPBE)", "signs": "agree"}, "in_rev-vdW-DF2": {"bonded": "Nb to 8 Si", "bonded_on_the_clean_face": "Nb to 3 Nb and 6 Si", "bonds_to_the_slab_Å": {"Nb1–Si(s)": [2.48, 2.54, 2.98], "Nb1–Si(l)": [2.53, 2.55, 2.62, 2.63, 2.79]}, "bader_charge_e": 0.76, "work_function_eV": {"the_layer_alone": 4.77, "with_it": 4.78}, "wavenumbers_cm-1": "188 201 234", "structure_Å": "Nb1 0.00 0.00 1.36; Si(s) 0.77 0.25 -0.99; Si(s) -1.95 -0.77 -0.07; Si(s) 1.04 2.40 -0.08; Si(l) -2.05 1.63 1.59; Si(l) 1.62 2.09 2.25; Si(l) 2.47 -0.51 1.52; Si(l) 0.80 -2.34 0.77; Si(l) -1.10 -2.05 2.58"}, "doubts": ["Some of these results are doubtful; see the notes after them."], "notes_on_the_results": {"doubts": ["Nb* moves an atom of the slab or the layer by 1.55 Å, so it doesn't simply lie on the face as that was cut.", "In rev-vdW-DF2 1 of 4 starts of Nb* didn't stay as they were. The lowest of those moved an atom of the surface by 1.7 Å, 1.11 eV above the given state.", "Nb* on the clean face moves an atom of the slab by 0.81 Å, so it doesn't simply lie on the face as that was cut.", "The layer itself may not last. In rev-vdW-DF2 a structure of it in which a copy rose out of contact with the slab lay 0.68 eV lower, and was set aside."]}, "run_times": ["a search for a fragment's layers with the learned potential PET-MAD (120 atoms): 4,608 s on 16 vCPUs (AMD EPYC).", "anneals by molecular dynamics, and relaxations with a learned potential, and not DFT (111 atoms): 106 s on one shared H100.", "relaxations with a learned potential, and not DFT, 2 runs (111 to 112 atoms): 2 to 9 s each on one shared H100.", "rev-vdW-DF2 relaxation of a slab in our DFT code, 12 runs (111 to 112 atoms): 88 to 1,138 s each on 16 vCPUs (AMD EPYC, Intel Xeon).", "rev-vdW-DF2 single point on a slab in our DFT code, with a search for lower electronic states, 5 runs (111 to 112 atoms): 44 to 543 s each on 16 vCPUs (AMD EPYC, Intel Xeon).", "a search for a fragment's poses with the learned potential PET-MAD (112 atoms): 214 s on 16 vCPUs (Intel Xeon).", "r²SCAN+rVV10 single point on a slab in our DFT code, with a search for lower electronic states, 3 runs (111 to 112 atoms): 133 to 206 s each on 16 vCPUs (AMD EPYC).", "optB88-vdW single point on a slab in our DFT code, with a search for lower electronic states, 3 runs (111 to 112 atoms): 43 to 51 s each on 16 vCPUs (AMD EPYC, Intel Xeon).", "RPBE single point on a slab in our DFT code, with a search for lower electronic states, 3 runs (111 to 112 atoms): 38 to 91 s each on 16 vCPUs (AMD EPYC, Intel Xeon).", "rev-vdW-DF2 force constants of an adsorbate by finite differences in our DFT code (112 atoms): 209 s on 16 vCPUs (Intel Xeon)."]}